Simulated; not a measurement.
{"formula": "HgSnSe", "space_group": "P3m1", "property": "surface energy and work function", "of": {"face": "(1 0 -1 0)", "terminations": ["Hg, with Sn at 1.22 Å beneath it as cut", "Se, with Sn at 1.22 Å beneath it as cut"]}, "method": {"name": "r²SCAN+rVV10 on a slab", "program": "dft", "known_error": "In our r²SCAN tests, work functions were 0.2 eV too low on average and up to 0.7 (37 faces of 16 crystals), and five elements' mean surface energies within 21% of measurement; compounds' are untested."}, "notes": ["The surface stress is rough: in our test on one face of a metal, it went from 0.8 to 1.9 N/m with the mesh and the thickness.", "The cut breaks 8.9 Hg–Se (3.17 Å), 4.4 Hg–Sn (3.08 Å) and 4.4 Sn–Se (2.83 Å) bonds per nm², for the two new faces together.", "The slab's two sides differ, so its energy and stress are their means, and any pair of numbers is in the order of the terminations.", "The slab is bare and stoichiometric. A learned potential (PET-OMat) chose its cut and starting positions, from which r²SCAN+rVV10 relaxed it, with its middle held. A reconstruction may have been missed, and no other thickness was tried.", "The values leave out spin–orbit coupling."], "caution": "The crystal's structure or ground state is in some doubt; see the notes after the results.", "values": {"mean_surface_energy_J_per_m2": 0.48, "work_function_eV": [3.81, 5.06], "mean_tensile_surface_stress_averaged_over_directions_N_per_m": 0.5, "outer_atoms_move_out_from_slab_middle_A": [{"Hg": 0.44}, {"Se": -0.43}]}, "structure": {"cell": {"a": 4.23, "c": 5.324}, "sites": [["Hg", "1a", 0, 0, 0], ["Sn", "1b", "1/3", "2/3", 0.3514], ["Se", "1c", "2/3", "1/3", 0.6195]], "relaxed_in": "r²SCAN+rVV10", "starting_structure": "a calculated one from the Alexandria database", "slab": {"atoms": 12, "thickness_A": 14.7, "surface_cell": {"a": 4.23, "b": 5.32, "gamma": 90.0}}}, "ground_state": {"method": "r²SCAN+rVV10", "program": "dft", "energy_above_hull_meV_per_atom": 82, "magnetic_order": "none"}, "notes_on_the_results": {"notes": ["Another cut of this face gives 0.42 J/m², as the mean of its two sides.", "The remaining notes are on the crystal's structure and ground state.", "Another structure of this formula, one from Alexandria in space group Cmme, lies 39 meV per atom below the crystal.", "The ground state's bands, in r²SCAN+rVV10, touch or overlap only slightly, and that functional can close a real gap.", "Spin–orbit coupling takes the ground state's density of states at the Fermi level from 0.13 to 0.15 per eV per atom."]}, "run_times": {"this_property": ["The learned potential PET-OMat, first guess at the structure, which DFT may not use (3 atoms): 7 s on 4 vCPUs (AMD EPYC).", "The learned potential PET-OMat, screening and relaxations of candidate slabs, 3 runs (at most 112 atoms): from 38 s (1 face) to 3.4 min (13 faces) on 16 vCPUs, summing to 4.8 min.", "r²SCAN+rVV10 relaxation in a fixed cell, 6 runs (cell with vacuum): from 18 s (9 atoms, 81 k-points, 5 steps) to 2.5 min (21 atoms, 36 k-points, 10 steps) on 16 vCPUs, summing to 7.2 min.", "r²SCAN+rVV10 single point, 7 runs: from 33 s (12 atoms, 143 k-points, cell with vacuum) to 1.8 min (24 atoms, 77 k-points, cell with vacuum) on 16 vCPUs (Intel Xeon), summing to 7.8 min.", "r²SCAN+rVV10 single point, 4 runs: from 20 s (9 atoms, 169 k-points, cell with vacuum) to 2.1 min (3 atoms, 2,418 k-points) on 4 vCPUs (Intel Xeon), summing to 4.4 min.", "r²SCAN+rVV10 single point with band energies, 3 runs (cell with vacuum): from 73 s (21 atoms, 78 k-points, bands at 21 k-points) to 3.5 min (24 atoms, 77 k-points, bands at 22 k-points) on 16 vCPUs, summing to 7.1 min.", "Together these used 7.5 vCPU-hours.", "These runs were for 6 cuts of its faces together."]}}